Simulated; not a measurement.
{"formula": "SiO2", "space_group": "Ima2", "property": "refractive index and optical absorption", "method": {"name": "r²SCAN by independent particles, moved to HSE06's gap, without excitons, local fields, phonons or spin–orbit coupling", "program": "dft", "known_error": "In our tests on 54 crystals with direct gaps over 1.2 eV, it missed the refractive index measured below the gap by 3% on average, while Abbe numbers were about a quarter too high, and absorption near the edge was often only half the measured."}, "notes": ["The onsets share the error of HSE06's gap. In our tests on 19 crystals other than halides to which it gave over 6 eV, HSE06 missed the measured gap, mostly an edge of absorption, by 0.65 eV on average, and was usually too narrow.", "The remaining notes are on the crystal's structure and ground state.", "The gap in r²SCAN is typically 20 to 30% too narrow, by our tests."], "caution": "The crystal's structure or ground state is in some doubt; see the notes after the results.", "structure": {"cell": {"a": 9.828, "b": 8.548, "c": 5.101}, "sites": [["Si", "8c", 0.0918, 0.1503, 0], ["O", "4a", 0, 0, 0.0624], ["O", "4b", 0.25, 0.1011, 0.0232], ["O", "8c", 0.0583, 0.213, 0.7089]], "relaxed_in": "r²SCAN", "starting_structure": "a calculated one from the Alexandria database"}, "values": {"refractive_index_at_long_wavelengths": 1.39, "electronic_permittivity": 1.93, "refractive_index_at_589_nm": 1.4, "birefringence_at_long_wavelengths": 0.001, "birefringence_at_589_nm": 0.001, "abbe_number": 87, "onset_of_direct_absorption_at_1_per_μm_eV": 9.12, "onset_above_band_gap_eV": 1.67, "onset_of_direct_absorption_at_10_per_μm_eV": 9.53, "direct_absorption_at_589_nm_per_μm": 0, "efficiency_of_an_ideal_solar_cell_0.5_μm_thick_by_direct_absorption_percent": 0.0}, "measured": ["Measured on SiO2 (amorphous): electronic permittivity 2.25.", "Measured on SiO2 (α-quartz, P3121): electronic permittivity 2.4.", "Measured on SiO2 (amorphous): electronic permittivity 2.15 (high-frequency dielectric constant).", "Measured on SiO2 (amorphous, fused silica glass): refractive index 1.458 (at 589 nm).", "Measured on SiO2 (amorphous, fused quartz): refractive index 1.46 (visible).", "Measured on SiO2 (amorphous, vitreous silica): refractive index 1.45.", "Measured on SiO2 (quartz, P3121): size of the birefringence 0.009 (amethyst quartz).", "Measured on SiO2 (quartz, P3121): size of the birefringence 0.0088 (single crystal, at 1000 nm)."], "ground_state": {"method": "r²SCAN", "program": "dft", "energy_above_hull_meV_per_atom": 17, "magnetic_order": "none"}, "notes_on_the_results": {"notes": ["Every transition is moved up by 1.01 eV, which makes the least direct gap 7.70 eV, as in HSE06. The band gap in HSE06 is 7.45 eV, and without phonons nothing is absorbed between the two.", "The transition across r²SCAN's least direct gap, at Γ, is weak: its Kane energy 2|p|²/m is 0.02 eV, as a mean over polarisations (0.00 along a, 0.05 along b and 0.00 along c). The first transition at that point whose mean Kane energy is 1 eV or more lies 1.55 eV higher.", "Direct absorption that is under 1 per μm, but can still matter in a thick piece, begins at the least direct gap of 7.70 eV.", "Some polarisation reaches 1 per μm at 9.06 eV, and at 9.22 eV all of them do, a spread of 0.16 eV. By axis, it is first reached at 9.12 eV along a, 9.22 eV along b and 9.06 eV along c.", "Up to 15 eV, the mean ε₂, smoothed by 0.1 eV, has a peak of 2.3 at 12.0 eV.", "The remaining notes are on the crystal's structure and ground state.", "The crystal lies 17 meV per atom above another structure of this formula, a measured one (COD 9005017) in space group P3_221."]}, "run_times": {"this_property": ["HSE06 single point with band energies (12 atoms, 32 k-points, bands at 1 k-point): 10 s on 16 vCPUs (Intel Xeon).", "r²SCAN single point with independent-particle optics (12 atoms, 96 k-points, 48-point k-mesh for the optics, 82 bands, k·p interpolation between the k-points): 72 s on 4 vCPUs (Intel Xeon).", "r²SCAN single point with independent-particle optics (12 atoms, 96 k-points, 1 k-point for the optics, 32 empty bands): 18 s on 4 vCPUs (Intel Xeon).", "Together these used 8.7 vCPU-minutes."]}}